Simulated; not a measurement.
{"what": "The passage of one Mn atom through monolayer 1H-WSe₂ with a vacancy of one W and all its six Se neighbours.", "series": ["Metals through monolayer 1H-WSe₂ with a vacancy of one W and all its six Se neighbours (the metal changes)", "Mn through openings in monolayer 1H-WSe₂ (the opening changes)"], "method": "Plane-wave PAW DFT in our DFT code, with a smooth cutoff about 480 eV, Gaussian smearing of 0.01 eV, a dipole correction and a search for lower electronic states at each minimum and top. Structures, and every value that names no other method, are from r²SCAN+rVV10 on Γ alone, at its own lattice constant. The values of HSE06+rVV10, rev-vdW-DF2, RPBE are single points at those structures, and not their own minima or saddles. HSE06's rVV10 has our DFT code's own fitted damping. RPBE has no dispersion. Each value under energies includes the change that r²SCAN+rVV10 gave on a Γ-centred 3×3 k-mesh. The periodic cell is neutral, with one guest, and the sheet free-standing, with no substrate, metal film or field. Energies are static, with no zero-point or thermal terms, and with collinear spin and no spin–orbit coupling.", "search": "The learned potential PET-MAD-S 1.6 proposed the structures: it dropped the atom on up to ten spots of each face (or of one, where they're alike) and put it at 16 random places in the sheet, all within 3.9 Å of the defect's middle. The minima and tops given here were then relaxed in r²SCAN+rVV10, with every atom free and the cell fixed, the tops by a climbing elastic band. The atom was also dropped into the widest channel, and straight over the potential's best landing, in r²SCAN+rVV10 itself. The path is the lowest over all those hops, which may be joined through copies by symmetry. Hops that looked far lower than the highest weren't climbed. No path was tried on which the atom stays behind in place of one of the sheet's, so a lower route may exist.", "lab_check": "The barriers are unchecked, as we found no measured one for a metal's passage through a known opening. Against related measurements, mostly on supported sheets or bulk crystals, r²SCAN+rVV10 missed two of our marks. Taking a top under the free atom's energy plus 0.3 eV as passable, it gave 4 of 5 reported outcomes (3 of them inferred with DFT's help), but not the only one that was blocked, Au at bilayer silica. For K on graphene it gave a binding 46% (0.46 eV) stronger, and a height just over 7% lower, than those on graphite, against marks of 25% and 7%. It met our marks on 6 bond lengths in graphene's holes (1.2% off on average; 4 are EXAFS fits of N-doped carbon powders) and on adatoms' sites and magnetism (5 of 6 right, but not Co's site).", "known_errors": "The search can miss a lower path or minimum. A second one, with other random starts and twice the effort, moved 5 of 58 random cases' barriers by over 0.1 eV: one down by 0.4 eV (53%), and four up by 8 to 14%. Another learned potential led DFT to a barrier over 0.1 eV lower in 2 of 27 (by 4 to 5%), and to such a deeper minimum in 1 of 28 (by 7% of its binding). Cells about twice as large moved 10 barriers by 0.05 eV on average (1.5% of their mean, but 45% of the smallest), and their binding energies by up to 7%, though the cases that depend most on the k-mesh weren't among them. In 4 cases VASP, on the same structures, differed by up to 0.02 eV in the barrier (at most 8%) and up to 0.13 eV in the binding energy (29% of that one).", "definitions": "A minimum counts if the guest has pulled none of the sheet's atoms from its place and lies within 4.7 Å of the defect's axis, or else only where no other was found. A landing is the lowest such one that an atom dropped from that side relaxed into, which can lie within the sheet, or at which the proposed paths stopped at over 2.2 Å from the middle on that side, if the way from there has the same top. A barrier is the path's top over that landing, so it leaves out the energy to get away again afterwards. The binding energy is the free atom's and the empty sheet's, less that of the deepest minimum that counts, which needn't lie on the path. A height is over the sheet's middle plane, as that lies about the atom. The solid metal is Mn started in its antiferromagnetic γ form, which in r²SCAN+rVV10 slides to bcc.", "empty_sheet": {"cell": "W26Se48", "unstrained_lattice_constant_A": 3.299, "faces_are_alike": true, "widest_straight_channel_radius_to_the_nuclei_A": 3.27, "cell_moment_muB": {"r²SCAN+rVV10": 0.0, "HSE06+rVV10": 0.0, "rev-vdW-DF2": 0.0, "RPBE": 0.0}, "highest_filled_and_lowest_empty_level_from_the_upper_vacuum_eV": {"r²SCAN+rVV10": [-5.24, -4.92], "HSE06+rVV10": [-5.53, -4.79]}, "about": "This is the lowest form that was found from starts near the plain cut. One whose atoms have hopped to other sites could be lower.", "largest_move_as_the_opening_relaxed_A": 0.46}, "free_atom_moment_muB": {"r²SCAN+rVV10": 5.0, "HSE06+rVV10": 5.0, "rev-vdW-DF2": 5.0, "RPBE": 5.0}, "outcome": "From above the atom relaxes as far as it does from below, so no barrier was found on the way in. What holds it back is the depth of its minimum. In r²SCAN+rVV10 the opening holds the atom 4.7 eV more tightly than the perfect sheet does, so getting away costs more than passing.", "energies": {"barrier_from_above_eV": {"r²SCAN+rVV10": 0.0}, "binding_energy_eV": {"r²SCAN+rVV10": 5.2, "HSE06+rVV10": 5.01, "rev-vdW-DF2": 4.93, "RPBE": 4.61}, "deepest_minimum_over_the_solid_metal_eV": {"r²SCAN+rVV10": -1.74}, "deepest_minimum_over_an_adatom_on_the_perfect_sheet_eV": {"r²SCAN+rVV10": -4.69, "HSE06+rVV10": -4.74, "rev-vdW-DF2": -4.56, "RPBE": -4.7}}, "agreement": {"binding_energy": "The 4 functionals span 0.59 eV (11% of r²SCAN+rVV10's value), and agree on the sign."}, "landing_from_above": {"height_A": -0.0, "nearest_neighbours_A": {"W": [3.06, 3.06, 3.08, 3.08, 3.09, 3.09]}, "guest_hirshfeld_moment_muB": 4.51, "guest_bader_charge_e": 0.61, "largest_move_of_a_sheet_atom_A": 0.25, "cell_moment_muB": {"r²SCAN+rVV10": 1.0, "HSE06+rVV10": 1.0, "rev-vdW-DF2": 1.0, "RPBE": 1.0}, "highest_filled_and_lowest_empty_level_from_the_upper_vacuum_eV": {"r²SCAN+rVV10": [-5.2, -5.06], "HSE06+rVV10": [-5.44, -5.03]}}, "structures": {"about": "Cartesian positions in Å, from r²SCAN+rVV10, of the guest and of 24 of the sheet's atoms about its way.", "cell": [[14.846, 8.572, 0.0], [-14.846, 8.572, 0.0], [0.0, 0.0, 17.0]], "empty": ["W 3.24 -0.38 0.00", "Se 4.90 -1.01 1.70", "Se 4.90 -1.01 -1.70", "Se -2.94 1.70 1.58", "Se -2.94 1.70 -1.58", "W -1.34 2.98 0.00", "Se -1.60 4.74 1.70", "Se -1.60 4.74 -1.70", "W 1.35 2.98 0.00", "Se 2.91 1.67 1.58", "Se 2.91 1.67 -1.58", "Se 1.60 4.74 1.71", "Se 1.60 4.74 -1.71", "W -1.91 -2.66 0.00", "Se 0.01 -3.35 1.58", "Se 0.01 -3.35 -1.58", "W 1.95 -2.62 0.00", "Se 3.32 -3.74 1.70", "Se 3.32 -3.74 -1.70", "Se -3.31 -3.75 1.71", "Se -3.31 -3.75 -1.71", "Se -4.90 -0.99 1.70", "Se -4.90 -0.99 -1.70", "W -3.25 -0.33 0.00"], "landing_from_above": ["Mn -0.01 0.00 0.00", "W 3.08 -0.20 -0.01", "Se 4.82 -0.94 1.65", "Se 4.82 -0.93 -1.66", "Se -3.01 1.74 1.65", "Se -2.99 1.73 -1.65", "W -1.36 2.76 0.02", "Se -1.61 4.65 1.67", "Se -1.60 4.63 -1.65", "W 1.36 2.77 0.01", "Se 3.00 1.73 1.64", "Se 3.00 1.74 -1.64", "Se 1.60 4.64 1.66", "Se 1.59 4.65 -1.65", "W -1.69 -2.56 -0.01", "Se 0.01 -3.45 1.65", "Se 0.00 -3.48 -1.65", "W 1.71 -2.56 -0.02", "Se 3.21 -3.70 1.65", "Se 3.22 -3.71 -1.67", "Se -3.21 -3.71 1.65", "Se -3.22 -3.71 -1.66", "Se -4.82 -0.94 1.66", "Se -4.81 -0.93 -1.65", "W -3.06 -0.18 0.01"]}, "run_times": ["relaxation with r²SCAN+rVV10 in our DFT code (3 atoms): 8 s on 8 vCPUs (AMD EPYC).", "starting structures, relaxed by the learned potential PET-MAD-S 1.6 (74 atoms): 56 s on 4 vCPUs (AMD EPYC).", "r²SCAN+rVV10 relaxations in our DFT code, with searches for lower electronic states, 27 runs (74 to 75 atoms): 590 to 8,299 s each on 16 vCPUs (AMD EPYC, Intel Xeon).", "a search for resting places and paths, by the learned potential PET-MAD-S 1.6 (75 atoms): 147 s on 8 vCPUs (AMD EPYC).", "single points in our DFT code, with searches for lower electronic states, by r²SCAN+rVV10, rev-vdW-DF2, RPBE, 3 runs (1 to 75 atoms): 38 to 1,252 s each on 16 vCPUs (AMD EPYC).", "HSE06+rVV10 single point in our DFT code, started from r²SCAN+rVV10's, with searches for lower electronic states (75 atoms): 79 s on one H100.", "HSE06+rVV10 single point in our DFT code, started from r²SCAN+rVV10's, with searches for lower electronic states, 2 runs (1 to 74 atoms): 14 to 145 s each on one H200.", "r²SCAN+rVV10 relaxation of the solid metal in our DFT code (2 atoms): 13 s on 8 vCPUs (AMD EPYC)."]}